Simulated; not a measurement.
{"material": "amorphous In₆₆Sn₂₀Mg₁₄ oxide", "family": "amorphous oxide semiconductors", "design": {"base": "In", "second": "Mg", "second_percent": 14, "third": "Sn", "third_percent": 20, "fourth": null, "fourth_percent": 0}, "nominal_atomic_percent": {"In": 26.09, "Mg": 5.53, "O": 60.47, "Sn": 7.91}, "method": "The learned potential PET-MAD-S 1.6 cooled 6 melts of about 100 atoms (starting temperature 3000 to 4100 K) at 66 to 91 K/ps, with its pressure corrected to DFT's, to 45% of their starting temperature, and then to 300 K in a few ps. r²SCAN+rVV10 then relaxed each glass's atoms and volume at 0 K. Springs kept the hot anions from pairing. So fast a quench leaves more disorder than a real glass has, and the composition may really crystallise or unmix. VASP then calculated the cells in r²SCAN+rVV10 at one k-point, without spin. A cell counts as relaxed if no force is over 0.15 eV/Å. A learned potential proposes how the ions follow a strain or a field, and directions in which it slides are pinned. That can leave one cell's modulus a fifth too high. The moduli are Voigt's averages, an upper bound. Neighbours are counted within 1.32 times the cation's usual distance to its three nearest anions, and their means are over the cations. The mean bond length averages each kind of bond's median. The formation energy is from the elements' crystals and molecules, whose runs had their own cutoff and k-meshes, with no correction. The electrons' responses are plain r²SCAN's. ε∞ is from our DFT code, by perturbation theory on a 3×3×3 mesh, with the cells as VASP had relaxed them. The ions' part of κ is VASP's, with Born charges from a finite field at one k-point. The spectrum is VASP's, of independent electrons on a 3×3×3 mesh, with the empty bands raised by HSE06's shift. Tauc's line is fitted where α is 30,000 to 200,000 per cm, and no gap is given where it ends well below the cells' lowest transitions. The index is at 633 nm, from our DFT code's ε∞, with that spectrum's dispersion.", "check_against_measurements": {"summary": "Against measurements on dense films and bulk glasses of oxides and oxynitrides, this method's mean error, and its root-mean-square error in a change, were: density 1% low and 5% (45 cases); Young's modulus 18% low and 21% (29 cases); index 1% high and 3% (34 cases); dielectric constant κ 3% low and 37% (76 cases); Tauc gap 13% low and 23% (31 cases, and 1 with no value). Over amorphous materials of all sorts, they were 1% high and 2% for 50 bond lengths, and 1% high and 13% for 53 coordination numbers. No formation energy or thermal conductivity was compared. Those cases had ε∞ from VASP's finite field at one k-point, so the index and κ with our DFT code's ε∞ haven't been compared with measurements.", "properties": {"density": {"bar": "met", "least_change_taken_as_resolved": "12%"}, "Young's modulus": {"bar": "missed, with an error in a change of 21% (23% among films), against a bar of 11% and 64% for predicting no change", "least_change_taken_as_resolved": "26%"}, "refractive index": {"bar": "missed, with an error in a change of 4.1% among films, against a bar of 3.5% and 19% for predicting no change", "least_change_taken_as_resolved": "7%"}, "dielectric constant κ": {"bar": "missed, with an error in a change of 37% (45% among films), against a bar of 15% and 90% for predicting no change", "least_change_taken_as_resolved": "57%"}, "mean bond length": {"bar": "missed, with an error in a change of 2.7% among films, against a bar of 2% and 22% for predicting no change", "least_change_taken_as_resolved": "4%"}, "mean coordination number": {"bar": "missed, with an error in a change of 13% (15% among films), against a bar of 10% and 69% for predicting no change", "least_change_taken_as_resolved": "17%"}}}, "density_g_per_cm3": {"mean": 6.516, "standard_error": 0.034, "cells": 6}, "youngs_modulus_gpa": {"mean": 109.635, "standard_error": 2.481, "cells": 6}, "refractive_index": {"mean": 2.149, "standard_error": 0.012, "cells": 4}, "static_dielectric_constant": {"mean": 16.148, "standard_error": 0.592, "cells": 4}, "mean_coordination": {"mean": 5.671, "standard_error": 0.025, "cells": 6}, "mean_bond_length_angstrom": {"mean": 2.127, "standard_error": 0.004, "cells": 6}, "formation_energy_ev_per_atom": {"mean": -1.899, "standard_error": 0.008, "cells": 6}, "reuss_lower_bound_on_youngs_modulus_gpa": 95.803, "neighbours": {"In": {"O": {"number": 5.705, "median_distance_angstrom": 2.161}}, "Mg": {"O": {"number": 5.242, "median_distance_angstrom": 2.042}}, "O": {"In": {"number": 2.452, "median_distance_angstrom": 2.161}, "Mg": {"number": 0.477, "median_distance_angstrom": 2.042}, "Sn": {"number": 0.774, "median_distance_angstrom": 2.072}}, "Sn": {"O": {"number": 5.854, "median_distance_angstrom": 2.072}}}, "notes_on_the_results": {"remarks": ["HSE06's highest filled and lowest empty levels at Γ, which may be a defect's, lie 1.90, 2.38, 2.21, 2.19 eV apart in the cells. It puts the six levels on each side of the gap 1.06 eV further apart, on average, than r²SCAN does.", "No Tauc gap is given, since the fitted line ends below the cells' lowest transitions.", "The cells' own indices are 2.178, 2.143, 2.119, 2.156, and those cells' mean density is 6.514 g/cm³."]}, "run_times": ["r²SCAN response to a field in our DFT code, 4 runs (99 to 101 atoms): 26 to 29 s each on one H100."]}